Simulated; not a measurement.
{"formula": "Cu3Au2Zn2", "space_group": "C2/m", "property": "Bader charges", "method": {"name": "r²SCAN, with Bader's analysis of the density", "program": "our DFT code", "known_error": "In our tests on over 100 crystals, our DFT code's and VASP's mean charges of an element differed by 0.01 e in the median, and by about 0.3 e at most, in perchlorates, where our DFT code's match a calculation with all the electrons."}, "notes": ["Sites are numbered by element in the order of the structure's list, and are given only where an element's atoms differ by 0.05 e or more.", "A Bader charge is not an oxidation state: in a salt it's usually smaller, and in an alloy it also counts how the atoms share the space.", "Our own script averages the atoms' charges, and gives any maximum of the density on a bond between two like atoms of a non-metal or metalloid to those atoms.", "Electrons between the atoms, as in an electride, count as an atom's unless the density has a maximum there.", "The values leave out spin–orbit coupling."], "structure": {"cell": {"a": 12.335, "b": 2.743, "c": 6.569, "beta": 118.44}, "sites": [["Cu", "2a", 0, 0, 0], ["Cu", "4i", 0.3015, 0, 0.7228], ["Au", "4i", 0.3646, 0, 0.1782], ["Zn", "4i", 0.0815, 0, 0.4237]], "relaxed_in": "r²SCAN", "starting_structure": "a calculated one from the Alexandria database"}, "values": {"mean_charges_e": {"Cu": 0.08, "Au": -0.46, "Zn": 0.34}, "charges_of_unlike_sites_e": {"Cu1": 0.11, "Cu2": 0.06}, "mean_basin_volumes_Å3": {"Cu": 12.3, "Au": 18.6, "Zn": 11.7}}, "ground_state": {"method": "r²SCAN", "program": "our DFT code", "energy_above_hull_meV_per_atom": 75, "magnetic_order": "none"}, "notes_on_the_results": {"notes": ["The remaining notes are on the crystal's structure and ground state.", "The crystal's relaxation began in space group P-1 with 7 atoms in the primitive cell, and ended within 0.03 Å of the higher symmetry of space group C2/m."]}, "run_times": {"this_property": ["Our DFT code, r²SCAN single point with Bader charges (7 atoms, 960 k-points): 24 s on 16 vCPUs (AMD EPYC)."]}}